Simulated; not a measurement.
{"formula": "LaScZn2Ga2", "space_group": "P-3m1", "property": "optical response and colour of a metal", "method": {"name": "r²SCAN", "program": "dft", "known_error": "In our tests on 21 metals, its reflectance near 633 nm missed the measured one by 4 percentage points in the median, but by 19 to 28 in copper, TiN and AuAl₂, and in an earlier test by 38 in VN."}, "notes": ["The spectrum is that of independent particles, without local fields or spin–orbit coupling. The free electrons' damping isn't calculated, but taken as 0.1 eV. The transitions between bands are smeared by 0.1 eV, and their lifetimes, which would smooth peaks and dips, are left out.", "A reflectance is a flat surface's at normal incidence, and the colour is that of its mirror reflection in daylight. They and ε are means over polarisations. The film is free-standing and has that mean ε, and the sunlight is AM1.5G. The sphere is far smaller than the wavelength, and a value for a range is a mean over photon energy. The dip is the lowest clear local minimum from 390 to 750 nm, and its place is only rough.", "r²SCAN misplaces the f levels of La, so the transitions from or to them are unreliable.", "The lowest plasmon is taken as the first energy at which ε₁ rises through zero with an ε₂ under 2, or under 5 if that zero is sharp. The strongest peak of energy loss can lie far higher. Over 8 eV ε₁ often grazes zero, so the plasmon can be many eV wide, and another zero could have counted. Its energy hasn't been tested against measurement."], "structure": {"cell": {"a": 4.348, "c": 7.396}, "sites": [["La", "1a", 0, 0, 0], ["Sc", "1b", 0, 0, 0.5], ["Zn", "2d", "1/3", "2/3", 0.3077], ["Ga", "2d", "1/3", "2/3", 0.714]], "relaxed_in": "r²SCAN", "starting_structure": "a calculated one from the Alexandria database"}, "values": {"unscreened_plasma_energy_of_free_electrons_eV": 3.71, "least_unscreened_plasma_energy_over_polarisations_eV": 2.18, "polarisation_of_plasmon_and_onset": "across c", "lowest_plasmon_eV": 13.39, "interband_onset_eV": null, "reflectance_percent": {"450 nm": 46, "550 nm": 53, "633 nm": 50, "650 nm": 49}, "permittivity_at_633_nm": {"ε1": 4.0, "ε2": 21}, "dip_in_reflectance": {"wavelength_nm": 410, "reflectance_percent": 43}, "interband_ε2": {"0.5 eV": 38, "0.75 eV": 25, "1 eV": 25, "1.25 eV": 19, "1.5 eV": 17, "2 eV": 21, "3 eV": 13, "5 eV": 10}, "colour_CIELAB": {"L*": 77, "a*": -2, "b*": 5, "C*": 6}, "sunlight_absorbed_by_an_opaque_piece_percent": 47, "daylight_through_a_10_nm_film_percent": 25, "width_of_hyperbolic_range_eV": 0.0, "absorption_of_a_small_sphere_in_water_um2_per_um3": {"400 to 700 nm": 15, "700 to 1350 nm": 6.7}, "mean_interband_ε2_from_800_to_2500_nm": 24}, "ground_state": {"method": "r²SCAN", "program": "dft", "energy_above_hull_meV_per_atom": 0, "magnetic_order": "none"}, "notes_on_the_results": {"notes": ["The free electrons' plasma energy is 3.71 eV (4.3 across c and 2.2 along c). The plasmon is given for light polarised across c, where the crystal conducts best. That polarisation's ε₁ first rises through zero at 1.43 eV, but with an ε₂ of 13 that is too damped to count as a plasmon. The lowest zero that is sharp, or has little loss, is the plasmon at 13.39 eV.", "Up to 8 eV, the mean ε₂ of the transitions between bands has a local peak of 21 at 2.0 eV. For light polarised across c, the ε₂ of the transitions between bands is already over 1 at 0.3 eV, the lowest energy that is looked at, so no onset is given. A clear window, in which it stays under 1 just above the plasmon, is looked for only where the plasmon lies under 5 eV.", "At 633 nm, by axis, ε is 4.6 + 15i across c and 2.7 + 34i along c. Depending on the polarisation, it reflects 44% across c and 61% along c, a contrast of 16 points by the unrounded values.", "The absorption of a small sphere of it in water has no strong, clear peak between 0.5 and 5 eV, but rises to 52 μm² per μm³ by 5 eV. The sphere's plasmon needs ε₁ near −3.5 and a small ε₂.", "From 0.33 eV to 1.43 eV, ε₁ is negative for one polarisation and positive for another, and that is the widest of several such stretches. But to count as hyperbolic it has to be larger in size than ε₂ in both, and no such range is 0.05 eV wide. Within that stretch it comes nearest at 1.08 eV, where ε is −10 + 22i across c and 15 + 28i along c."]}, "run_times": {"this_property": ["r²SCAN single point with independent-particle optics (6 atoms, 576 k-points, 53 empty bands): 26 min on 4 vCPUs (AMD EPYC)."]}}